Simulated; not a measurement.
{"material": "amorphous SiO₂/largely crystalline HfO₂ with an oxide layer of 50% In and 50% Mo", "family": "dipole layers between amorphous silica and largely crystalline hafnia", "design": {"dopant": "Mo", "codopant": "In", "share": 50}, "added_cations_1e14_per_cm2": {"In": 3.63, "Mo": 3.63}, "method": "Learned potentials made this structure. NEP89 quenched the two films, and PET-MAD relaxed them, and then, with every mass set to 25 u, melted the middle of the stack at 5000 K, held it at 3200 K for 4.5 ps, cooled it to 1400 K in 9 ps and then to 100 K, and relaxed it. r²SCAN at 500 eV (PAW, Γ point, dipole correction) then relaxed it for up to 12 steps, towards 0.12 eV/Å. Atoms tagged 0 stayed where the potentials put them, and those tagged 2 moved as one body. The undoped stacks' and crystalline oxides' values were calculated beforehand in the DFT code, with the same PAW files. A threshold shift is the vacuum step of a blank, which is the same stack with a layer of HfO₂, less this stack's.", "check_against_measurements": "This method missed its check: for six elements, differences between mean shifts were 0.32 V off, where 0.25 was allowed and predicting no change gives 0.44. That supports a large change's direction, and not its size. The other quantities are unchecked. No measured shift was compared for In. No measured shift was compared for Mo.", "limits": "There is no silicon channel, gate metal or fixed charge, and the layer was put at the interface by hand. The potentials have no explicit long-range electrostatics. PET-MAD's energies favour large dipoles more than r²SCAN's do, so it probably exaggerates differences between layers. The slab's free faces can set its gap. The melt's height is fixed by an assumed volume for each oxide, which the added thickness mostly repeats.", "note": "This is one small glass. Its step scatters from glass to glass by 0.6 to 1.2 V, depending on the layer, so only the mean of many is a prediction. A state's shares are as the DFT code divides it among the atoms, and another division would give other shares.", "zero_of_the_shifts": "The blank only adds HfO₂ to HfO₂, which should shift nothing, yet its vacuum step lies 0.26 ± 0.05 V from that of the stack with no layer, for an unknown cause. So the zero of these shifts is unsure by about that much, and those from the blank were mostly more negative than the measured ones. This layer's mean shift is negative from the blank and positive from the stack with no layer, so the calculation doesn't show which way it moves a threshold.", "threshold_shift_of_all_cells_V": {"mean": -0.236, "standard_error": 0.079, "cells": 126, "mean_from_the_stack_with_no_layer": 0.022}, "r2SCAN": {"vacuum_step_hafnia_less_silica_eV": 0.561, "slab_gap_eV": 1.171, "highest_filled_state_shares": {"Si": 0.0, "O": 0.96, "Hf": 0.04, "Mo": 0.0, "In": 0.0}, "lowest_empty_state_shares": {"Si": 0.01, "O": 0.4, "Hf": 0.01, "Mo": 0.48, "In": 0.1}, "threshold_shift_V": -2.703, "largest_force_left_eV_per_angstrom": 0.061, "dopants": {"In": {"effective_coordination_number": 4.3, "oxygen_bond_angstrom": 2.105, "share_of_its_oxygens_on_Si": 0.56, "share_of_its_oxygens_on_Hf": 0.33}, "Mo": {"effective_coordination_number": 3.71, "oxygen_bond_angstrom": 1.778, "share_of_its_oxygens_on_Si": 0.25, "share_of_its_oxygens_on_Hf": 0.19}}, "Si_O_Si_bridges": 41, "oxygens_on_one_Si": 14, "O_O_bonds": 0}, "structure_from_the_learned_potentials": {"cell_angstrom": [10.5, 10.5, 30.0], "elements": "Si Si O O O Si O Si Si O O Si O O Si O O O O O O Si O O Si Si Si Si O O O Si O O O O Si O Si O O O O O Si O O O Si O O Si O Si O O Si O O O Si O Si O O O O O Si O Si O Hf O Hf O O O O O O O O O Hf Hf Hf Hf O O O O O O O Hf Hf Hf O O O O O Hf Hf O O O O Hf O Hf O O O Hf O Hf Hf O Hf O O Hf O O O O Hf Hf Hf O Hf O O O O O Hf O Hf O O O O O O O Mo In O In O O O O O O Mo In O O O O Mo Mo O O In O", "tags": "11010011101110000100101101000010011000100000001101111100010111110011101111111111112121212122211211222122222122221212212212121221212111212111122211111111111111111111111111", "positions_angstrom": [[6.72, 0.26, 14.641], [5.768, 7.577, 9.55], [6.332, 1.3, 5.206], [5.602, 2.889, 12.217], [5.314, 8.679, 8.414], [4.929, 1.329, 6.06], [6.151, 5.073, 13.69], [8.193, 5.077, 10.197], [0.206, 9.97, 11.572], [9.841, 3.925, 6.933], [3.535, 4.804, 12.207], [0.054, 9.343, 16.911], [3.348, 0.843, 12.147], [1.359, 10.039, 5.453], [8.41, 9.022, 7.4], [3.289, 8.158, 5.633], [5.456, 6.79, 6.43], [9.203, 4.457, 11.3], [3.045, 9.826, 7.646], [9.927, 9.384, 6.971], [4.516, 6.636, 10.039], [8.284, 3.799, 7.395], [2.298, 1.34, 9.817], [0.302, 9.846, 13.179], [10.483, 0.13, 6.098], [1.988, 4.742, 11.575], [7.74, 1.018, 5.981], [6.879, 6.454, 7.124], [4.402, 2.863, 6.14], [0.426, 1.409, 6.968], [10.49, 1.035, 11.025], [3.821, 6.833, 6.412], [3.861, 0.31, 5.37], [6.636, 9.3, 15.402], [0.235, 9.416, 18.498], [8.003, 7.577, 6.795], [0.567, 2.962, 7.36], [3.082, 6.84, 7.891], [0.987, 2.149, 10.303], [7.867, 2.301, 6.967], [8.279, 9.181, 8.992], [9.19, 0.723, 5.227], [6.716, 6.516, 8.743], [3.444, 5.372, 5.786], [4.472, 10.071, 8.419], [1.948, 3.514, 6.785], [8.007, 6.96, 16.156], [4.226, 10.2, 10.007], [2.856, 9.693, 6.016], [0.836, 5.44, 12.51], [9.004, 9.635, 16.776], [3.429, 5.819, 9.093], [5.461, 7.657, 13.723], [1.427, 1.327, 15.454], [8.104, 3.951, 8.987], [0.556, 2.949, 8.978], [3.469, 4.04, 6.735], [0.639, 5.028, 16.453], [7.447, 10.14, 6.762], [0.56, 7.909, 16.24], [3.717, 0.33, 13.623], [1.698, 9.569, 10.965], [9.687, 5.141, 12.722], [9.202, 4.129, 13.876], [3.98, 4.497, 8.24], [5.157, 0.792, 7.594], [2.217, 5.432, 10.101], [9.515, 8.94, 11.149], [2.89, 0.177, 10.759], [7.414, 4.981, 6.699], [8.395, 8.177, 10.274], [8.822, 6.606, 10.015], [8.878, 0.013, 19.037], [1.142, 10.271, 16.035], [6.643, 2.06, 17.565], [10.142, 1.395, 18.028], [9.541, 7.139, 21.086], [9.082, 3.514, 16.825], [2.713, 8.873, 18.752], [10.009, 0.029, 20.609], [5.907, 2.651, 21.135], [7.875, 2.196, 19.177], [2.503, 9.389, 24.785], [6.434, 5.222, 20.699], [2.501, 2.705, 23.26], [3.887, 4.91, 21.045], [6.0, 7.954, 23.265], [7.625, 6.918, 20.41], [4.251, 6.55, 22.779], [4.662, 10.434, 20.095], [9.502, 9.385, 24.79], [7.75, 9.072, 22.972], [2.5, 1.329, 24.732], [2.072, 5.463, 20.863], [4.769, 1.68, 18.068], [4.253, 0.04, 24.357], [4.198, 1.934, 20.197], [0.122, 5.435, 20.781], [2.501, 6.579, 24.735], [0.751, 9.072, 22.969], [0.754, 6.551, 22.778], [8.142, 8.616, 19.182], [0.751, 3.822, 22.967], [6.001, 2.706, 23.26], [7.752, 0.038, 24.358], [2.499, 4.137, 24.786], [7.749, 6.552, 22.779], [4.248, 6.502, 19.753], [4.25, 1.301, 22.776], [7.752, 5.289, 24.358], [0.754, 1.3, 22.774], [9.501, 2.705, 23.259], [3.106, 5.716, 17.36], [6.002, 4.134, 24.789], [5.254, 8.726, 18.344], [4.251, 5.289, 24.36], [7.752, 1.301, 22.775], [7.077, 8.573, 17.417], [0.752, 5.288, 24.357], [9.502, 6.576, 24.732], [1.381, 9.912, 20.124], [4.252, 3.823, 22.971], [4.052, 9.5, 16.115], [9.501, 7.955, 23.264], [4.352, 3.96, 19.31], [4.254, 9.075, 22.968], [9.501, 1.325, 24.728], [5.127, 6.895, 16.308], [2.502, 7.955, 23.262], [3.954, 10.241, 18.062], [0.752, 0.04, 24.356], [9.544, 3.736, 21.279], [5.02, 5.52, 18.193], [8.742, 5.24, 19.437], [6.001, 9.383, 24.794], [6.782, 8.107, 10.73], [9.502, 4.135, 24.787], [6.086, 8.006, 21.165], [7.668, 3.65, 20.594], [2.462, 0.888, 19.357], [4.313, 8.448, 20.327], [6.002, 1.323, 24.727], [7.752, 3.823, 22.97], [5.998, 6.574, 24.735], [2.792, 1.201, 14.633], [2.873, 2.997, 21.186], [0.575, 3.841, 18.949], [5.261, 0.519, 13.967], [1.486, 6.367, 17.128], [8.742, 2.197, 14.172], [2.48, 8.558, 21.204], [7.382, 6.904, 14.219], [7.889, 0.46, 13.537], [7.026, 0.114, 17.95], [1.462, 3.226, 11.417], [7.049, 1.604, 15.603], [1.746, 2.384, 16.679], [6.685, 5.091, 10.943], [5.422, 4.548, 12.195], [8.148, 5.327, 17.407], [6.379, 4.14, 17.416], [6.742, 6.664, 18.429], [2.728, 7.186, 15.105], [0.777, 6.487, 18.692], [4.398, 8.006, 15.143], [0.174, 2.976, 17.532], [3.314, 9.248, 13.682], [0.113, 1.85, 14.796], [1.409, 8.672, 14.332], [8.984, 6.584, 13.017]]}, "structure_after_r2SCAN": {"cell_angstrom": [10.5, 10.5, 30.0], "elements": "Si Si O O O Si O Si Si O O Si O O Si O O O O O O Si O O Si Si Si Si O O O Si O O O O Si O Si O O O O O Si O O O Si O O Si O Si O O Si O O O Si O Si O O O O O Si O Si O Hf O Hf O O O O O O O O O Hf Hf Hf Hf O O O O O O O Hf Hf Hf O O O O O Hf Hf O O O O Hf O Hf O O O Hf O Hf Hf O Hf O O Hf O O O O Hf Hf Hf O Hf O O O O O Hf O Hf O O O O O O O Mo In O In O O O O O O Mo In O O O O Mo Mo O O In O", "tags": "11010011101110000100101101000010011000100000001101111100010111110011101111111111112121212122211211222122222122221212212212121221212111212111122211111111111111111111111111", "positions_angstrom": [[6.979, 0.325, 14.622], [5.791, 7.588, 9.554], [6.332, 1.3, 5.206], [5.681, 2.924, 12.358], [5.314, 8.679, 8.414], [4.929, 1.329, 6.06], [6.188, 5.179, 13.723], [8.229, 5.077, 10.21], [0.266, 9.981, 11.59], [9.841, 3.925, 6.933], [3.594, 4.828, 12.201], [0.317, 9.306, 16.894], [3.499, 0.857, 12.145], [1.359, 10.039, 5.453], [8.41, 9.022, 7.4], [3.289, 8.158, 5.633], [5.456, 6.79, 6.43], [9.284, 4.496, 11.285], [3.045, 9.826, 7.646], [9.927, 9.384, 6.971], [4.536, 6.65, 10.034], [8.284, 3.799, 7.395], [2.359, 1.398, 9.852], [0.41, 9.799, 13.187], [10.483, 0.13, 6.098], [2.053, 4.776, 11.578], [7.74, 1.018, 5.981], [6.879, 6.454, 7.124], [4.402, 2.863, 6.14], [0.426, 1.409, 6.968], [10.555, 1.047, 11.046], [3.821, 6.833, 6.412], [3.861, 0.31, 5.37], [6.958, 9.32, 15.32], [0.549, 9.454, 18.463], [8.003, 7.577, 6.795], [0.567, 2.962, 7.36], [3.082, 6.84, 7.891], [1.02, 2.18, 10.32], [7.867, 2.301, 6.967], [8.279, 9.181, 8.992], [9.19, 0.723, 5.227], [6.716, 6.516, 8.743], [3.444, 5.372, 5.786], [4.472, 10.071, 8.419], [1.948, 3.514, 6.785], [8.274, 6.972, 16.152], [4.255, 10.218, 9.997], [2.856, 9.693, 6.016], [0.921, 5.53, 12.483], [9.274, 9.614, 16.746], [3.452, 5.828, 9.094], [5.651, 7.758, 13.71], [1.782, 1.318, 15.566], [8.104, 3.951, 8.987], [0.556, 2.949, 8.978], [3.469, 4.04, 6.735], [1.124, 4.911, 16.32], [7.447, 10.14, 6.762], [0.786, 7.871, 16.193], [3.953, 0.343, 13.602], [1.766, 9.605, 10.973], [9.776, 5.212, 12.694], [9.385, 4.219, 13.878], [3.98, 4.497, 8.24], [5.157, 0.792, 7.594], [2.242, 5.442, 10.09], [9.564, 8.968, 11.127], [2.949, 0.22, 10.781], [7.414, 4.981, 6.699], [8.427, 8.186, 10.281], [8.836, 6.618, 9.987], [9.176, 0.074, 19.037], [1.388, 10.242, 15.973], [6.882, 2.077, 17.639], [10.374, 1.422, 17.929], [9.871, 7.17, 21.092], [9.347, 3.533, 16.679], [3.03, 8.9, 18.792], [10.306, 0.06, 20.584], [6.244, 2.662, 21.174], [8.187, 2.195, 19.198], [2.824, 9.387, 24.825], [6.786, 5.239, 20.622], [2.822, 2.703, 23.299], [4.13, 4.936, 21.108], [6.322, 7.952, 23.305], [7.959, 6.969, 20.419], [4.572, 6.548, 22.819], [5.025, 10.436, 20.142], [9.824, 9.383, 24.83], [8.072, 9.07, 23.012], [2.822, 1.327, 24.772], [2.339, 5.493, 20.792], [5.042, 1.72, 18.185], [4.574, 0.038, 24.396], [4.505, 1.93, 20.317], [0.401, 5.446, 20.772], [2.823, 6.577, 24.774], [1.073, 9.07, 23.009], [1.075, 6.55, 22.818], [8.449, 8.657, 19.181], [1.072, 3.82, 23.006], [6.322, 2.704, 23.299], [8.074, 0.036, 24.398], [2.82, 4.135, 24.826], [8.071, 6.55, 22.818], [4.572, 6.528, 19.827], [4.571, 1.299, 22.815], [8.073, 5.287, 24.398], [1.075, 1.298, 22.814], [9.823, 2.703, 23.299], [3.499, 5.731, 17.368], [6.324, 4.132, 24.828], [5.557, 8.729, 18.382], [4.572, 5.287, 24.4], [8.074, 1.299, 22.815], [7.372, 8.584, 17.446], [1.073, 5.286, 24.397], [9.823, 6.574, 24.772], [1.675, 9.873, 20.15], [4.573, 3.821, 23.011], [4.387, 9.607, 16.136], [9.823, 7.953, 23.303], [4.666, 3.98, 19.404], [4.576, 9.073, 23.008], [9.823, 1.323, 24.768], [5.45, 7.026, 16.332], [2.824, 7.953, 23.302], [4.284, 10.268, 18.154], [1.074, 0.038, 24.395], [9.861, 3.76, 21.297], [5.353, 5.521, 18.315], [9.106, 5.278, 19.43], [6.322, 9.381, 24.833], [6.81, 8.114, 10.73], [9.823, 4.133, 24.826], [6.422, 8.012, 21.203], [7.985, 3.655, 20.624], [2.783, 0.866, 19.513], [4.643, 8.468, 20.404], [6.324, 1.321, 24.766], [8.073, 3.821, 23.009], [6.32, 6.572, 24.774], [3.052, 1.245, 14.607], [3.166, 3.028, 21.242], [0.796, 3.837, 18.815], [5.522, 0.49, 13.879], [1.873, 6.32, 16.996], [9.008, 2.356, 14.523], [2.802, 8.561, 21.244], [7.6, 7.161, 14.255], [8.224, 0.654, 13.642], [7.293, 0.132, 17.926], [1.491, 3.269, 11.425], [7.16, 1.648, 15.648], [2.192, 2.222, 16.864], [6.735, 5.082, 10.965], [5.495, 4.58, 12.264], [8.468, 5.328, 17.419], [6.698, 4.151, 17.483], [7.084, 6.692, 18.438], [3.005, 7.234, 15.199], [1.11, 6.474, 18.524], [4.67, 8.091, 15.19], [0.49, 2.961, 17.387], [3.494, 9.28, 13.701], [0.448, 2.078, 15.146], [1.609, 8.659, 14.312], [9.036, 6.646, 12.924]]}, "run_times": ["melt and quench of 2 cells with the learned potential PET-MAD, 64 runs (170 atoms): 1,964 to 9,350 s each on 4 vCPUs (AMD EPYC, Intel Xeon).", "r²SCAN relaxation, 128 runs (170 atoms): 116 to 1,309 s each on 16 vCPUs (AMD EPYC, Intel Xeon).", "HSE06 single point, 4 runs (170 atoms): 805 to 995 s each on 16 vCPUs (Intel Xeon)."]}